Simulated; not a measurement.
{"material": "amorphous SiO₂/largely crystalline HfO₂ with an oxide layer of 75% Sc and 25% Gd", "family": "dipole layers between amorphous silica and largely crystalline hafnia", "design": {"dopant": "Sc", "codopant": "Gd", "share": 25}, "added_cations_1e14_per_cm2": {"Gd": 1.81, "Sc": 5.44}, "method": "Learned potentials made this structure. NEP89 quenched the two films, and PET-MAD relaxed them, and then, with every mass set to 25 u, melted the middle of the stack at 5000 K, held it at 3200 K for 4.5 ps, cooled it to 1400 K in 9 ps and then to 100 K, and relaxed it. r²SCAN in VASP at 420 eV (PAW, Γ point, dipole correction) then relaxed it for up to 12 steps, towards 0.12 eV/Å. Atoms tagged 0 stayed where the potentials put them, and those tagged 2 moved as one body. A threshold shift is the vacuum step of a blank, which is the same stack with a layer of HfO₂, less this stack's. The learned potential is poor for open 4f shells, so it melted Y in place of Gd, and only the DFT relaxation tells the two apart. There Gd is trivalent, with its 4f electrons held in the core, so their levels are left out of the gap. Our DFT code has no PAW file of Eu, Gd or Yb with 4f in the core, so VASP calculated these cells. The undoped ones are our DFT code's.", "check_against_measurements": "This method missed its check: for six elements, differences between mean shifts were 0.32 V off, where 0.25 was allowed and predicting no change gives 0.44. That supports a large change's direction, and not its size. The other quantities are unchecked. Measured with Gd alone, in other stacks: about −0.35 V from a cap of unknown dose, though +0.11 V without the gate's silicon overlayer (Caraveo-Frescas et al., Applied Physics Letters, 2012). Measured with Sc alone, in other stacks: −0.05 V for a whole film of its oxide, with fixed charge taken out (Adachi et al., ECS Transactions 11(4), 157, 2007).", "limits": "There is no silicon channel, gate metal or fixed charge, and the layer was put at the interface by hand. The potentials have no explicit long-range electrostatics. PET-MAD's energies favour large dipoles more than r²SCAN's do, so it probably exaggerates differences between layers. The slab's free faces can set its gap. The melt's height is fixed by an assumed volume for each oxide, which the added thickness mostly repeats.", "note": "This is one small glass. Its step scatters from glass to glass by 0.6 to 1.2 V, depending on the layer, so only the mean of many is a prediction. A state's shares are of its weight inside VASP's PAW spheres, and another division would give other shares.", "zero_of_the_shifts": "The blank only adds HfO₂ to HfO₂, which should shift nothing, yet its vacuum step lies 0.26 ± 0.05 V from that of the stack with no layer, for an unknown cause. So the zero of these shifts is unsure by about that much, and those from the blank were mostly more negative than the measured ones.", "threshold_shift_of_all_cells_V": {"mean": -0.302, "standard_error": 0.073, "cells": 128, "mean_from_the_stack_with_no_layer": -0.037}, "r2SCAN": {"vacuum_step_hafnia_less_silica_eV": -0.283, "slab_gap_eV": 3.533, "highest_filled_state_shares": {"O": 0.93, "Si": 0.0, "Hf": 0.07, "Sc": 0.0, "Gd": 0.01}, "lowest_empty_state_shares": {"O": 0.06, "Si": 0.01, "Hf": 0.14, "Sc": 0.78, "Gd": 0.0}, "threshold_shift_V": -1.325, "largest_force_left_eV_per_angstrom": 0.156, "dopants": {"Gd": {"effective_coordination_number": 5.93, "oxygen_bond_angstrom": 2.319, "share_of_its_oxygens_on_Si": 0.58, "share_of_its_oxygens_on_Hf": 0.33}, "Sc": {"effective_coordination_number": 4.75, "oxygen_bond_angstrom": 2.087, "share_of_its_oxygens_on_Si": 0.54, "share_of_its_oxygens_on_Hf": 0.38}}, "Si_O_Si_bridges": 40, "oxygens_on_one_Si": 15, "O_O_bonds": 0}, "structure_from_the_learned_potentials": {"cell_angstrom": [10.5, 10.5, 29.0], "elements": "O O O Si O Si O Si O O O Si Si O Si O Si O O Si O O O Si Si O O O Si Si O Si O Si O Si O Si O Si O O Si O Si O O O O Si O O O O O O O O O O Si O Si O Si O O O O O Si O Hf Hf O Hf O O O O O O Hf O Hf Hf O Hf O Hf O O O O O Hf Hf Hf O O Hf O Hf O O O O Hf Hf O O O Hf O O O Hf O O Hf O O O Hf O O O O O O Hf O Hf O O O Hf O O Hf O O Hf O Sc O O Sc Gd Sc O O O O O O O O Gd Sc Sc Sc O O", "tags": "11101001101000111110100100000011100101010110010010110101001111001000111022211212212212111122111211121212112121212212112221222121211121221212122111111111111111111111", "positions_angstrom": [[2.714, 5.914, 10.125], [6.254, 1.013, 11.888], [4.718, 0.092, 9.971], [3.048, 6.274, 8.627], [1.369, 9.856, 12.895], [3.704, 4.766, 6.162], [3.866, 1.414, 7.673], [4.994, 0.012, 11.6], [1.884, 1.902, 13.306], [5.513, 8.206, 5.548], [5.976, 5.19, 11.706], [8.765, 9.824, 6.48], [5.03, 0.634, 8.489], [2.208, 0.648, 5.724], [2.092, 0.602, 12.248], [5.188, 9.079, 12.215], [5.662, 7.563, 9.061], [8.933, 0.064, 12.259], [8.35, 1.463, 10.022], [8.962, 6.721, 6.671], [2.675, 5.119, 12.626], [8.94, 5.704, 7.951], [10.147, 10.12, 5.636], [1.896, 5.082, 11.238], [7.987, 1.631, 8.467], [7.657, 6.452, 5.701], [0.04, 3.918, 9.108], [5.44, 9.821, 7.598], [5.764, 9.775, 5.991], [8.961, 4.293, 8.748], [3.756, 0.702, 12.44], [8.407, 10.368, 13.784], [1.056, 1.672, 8.767], [3.611, 1.467, 6.072], [2.461, 5.691, 5.559], [0.555, 6.41, 16.782], [8.666, 0.412, 7.67], [10.019, 5.921, 12.704], [1.766, 6.825, 7.806], [1.072, 0.104, 9.226], [6.324, 6.992, 7.745], [8.027, 4.454, 10.049], [6.705, 2.111, 12.979], [6.371, 1.542, 8.54], [6.106, 6.777, 6.139], [10.197, 4.525, 13.479], [8.414, 3.063, 7.818], [5.112, 5.533, 5.736], [2.066, 0.267, 10.564], [1.471, 6.856, 6.197], [6.464, 7.697, 10.353], [10.188, 10.121, 9.949], [4.819, 0.511, 5.396], [5.384, 2.742, 13.661], [8.879, 8.308, 7.076], [7.637, 3.271, 12.355], [3.632, 4.993, 7.783], [3.628, 3.132, 5.75], [0.404, 5.707, 11.322], [0.014, 1.966, 11.164], [9.472, 0.725, 10.907], [9.559, 10.429, 14.95], [1.202, 9.896, 6.142], [1.726, 8.403, 5.662], [7.5, 4.688, 11.559], [1.096, 9.805, 7.746], [4.09, 7.516, 8.826], [7.354, 10.024, 5.663], [8.371, 5.918, 12.254], [1.99, 3.525, 10.686], [0.79, 2.767, 9.942], [10.402, 6.494, 5.93], [4.179, 9.316, 23.17], [9.436, 9.311, 23.182], [5.326, 0.563, 23.604], [3.469, 9.309, 19.626], [4.534, 0.562, 15.922], [0.399, 2.311, 21.786], [7.553, 8.318, 17.71], [5.651, 5.815, 21.785], [5.322, 4.066, 23.6], [7.01, 7.54, 19.985], [4.175, 5.812, 23.17], [8.182, 2.311, 21.599], [8.415, 9.012, 19.455], [1.517, 0.563, 22.068], [6.951, 3.952, 19.988], [0.312, 3.612, 18.08], [2.38, 9.29, 17.988], [2.931, 5.971, 19.405], [0.402, 9.313, 21.787], [8.177, 5.814, 21.599], [1.764, 0.523, 19.859], [1.678, 4.149, 19.668], [9.75, 9.76, 18.018], [1.511, 7.562, 22.064], [5.71, 0.79, 17.705], [3.186, 2.367, 19.428], [9.47, 3.979, 19.588], [2.885, 0.568, 23.543], [3.463, 9.344, 16.28], [0.079, 7.557, 23.598], [5.668, 4.142, 18.391], [5.321, 7.563, 23.601], [1.848, 2.238, 17.868], [7.305, 0.509, 19.723], [8.14, 0.563, 23.561], [5.746, 7.384, 18.015], [4.176, 2.312, 23.172], [10.011, 5.532, 17.711], [2.924, 5.809, 21.581], [9.591, 7.473, 19.671], [1.513, 4.061, 22.065], [2.93, 9.324, 21.582], [4.384, 0.728, 19.568], [5.657, 9.316, 21.791], [8.197, 2.351, 19.496], [3.25, 3.747, 14.87], [2.882, 4.064, 23.538], [9.433, 2.308, 23.182], [0.396, 5.81, 21.782], [1.961, 7.617, 20.07], [8.136, 7.564, 23.556], [6.767, 4.064, 22.081], [0.078, 4.06, 23.6], [10.35, 7.753, 16.196], [2.929, 2.311, 21.582], [10.279, 3.008, 16.068], [2.882, 7.565, 23.533], [7.429, 0.275, 16.705], [8.534, 5.851, 19.441], [1.694, 0.012, 15.981], [9.431, 5.809, 23.181], [2.542, 8.051, 15.05], [8.135, 4.062, 23.555], [8.185, 9.321, 21.6], [0.985, 0.31, 17.867], [0.083, 0.56, 23.602], [7.183, 2.648, 17.7], [6.771, 0.564, 22.085], [5.008, 9.43, 18.062], [5.656, 2.313, 21.792], [6.766, 7.564, 22.082], [4.394, 7.449, 19.536], [3.656, 1.869, 14.489], [1.176, 5.409, 15.637], [9.733, 1.815, 18.226], [8.628, 1.798, 16.256], [6.386, 7.447, 12.745], [0.8, 8.766, 14.409], [4.789, 7.75, 16.287], [5.074, 6.154, 14.052], [4.602, 2.526, 17.801], [4.228, 4.134, 19.789], [7.623, 1.335, 14.119], [7.642, 8.978, 14.049], [7.034, 5.702, 18.045], [10.347, 7.307, 13.409], [3.43, 6.071, 15.662], [8.706, 9.053, 16.338], [4.532, 4.608, 13.095], [1.029, 3.675, 14.549], [4.446, 5.601, 17.688], [1.953, 6.491, 17.654]]}, "structure_after_r2SCAN": {"cell_angstrom": [10.5, 10.5, 29.0], "elements": "O O O Si O Si O Si O O O Si Si O Si O Si O O Si O O O Si Si O O O Si Si O Si O Si O Si O Si O Si O O Si O Si O O O O Si O O O O O O O O O O Si O Si O Si O O O O O Si O Hf Hf O Hf O O O O O O Hf O Hf Hf O Hf O Hf O O O O O Hf Hf Hf O O Hf O Hf O O O O Hf Hf O O O Hf O O O Hf O O Hf O O O Hf O O O O O O Hf O Hf O O O Hf O O Hf O O Hf O Sc O O Sc Gd Sc O O O O O O O O Gd Sc Sc Sc O O", "tags": "11101001101000111110100100000011100101010110010010110101001111001000111022211212212212111122111211121212112121212212112221222121211121221212122111111111111111111111", "positions_angstrom": [[2.726, 5.917, 10.134], [6.274, 0.786, 11.883], [4.726, 0.032, 9.948], [3.048, 6.274, 8.627], [1.332, 9.721, 12.66], [3.704, 4.766, 6.162], [3.866, 1.414, 7.673], [4.97, -0.142, 11.573], [1.839, 1.788, 13.139], [5.513, 8.206, 5.548], [5.853, 4.969, 11.484], [8.765, 9.824, 6.48], [5.03, 0.634, 8.489], [2.208, 0.648, 5.724], [2.095, 0.496, 12.131], [5.067, 8.895, 12.145], [5.664, 7.546, 9.069], [8.944, -0.062, 12.135], [8.345, 1.449, 10.014], [8.962, 6.721, 6.671], [2.556, 5.016, 12.632], [8.94, 5.704, 7.951], [10.147, 10.12, 5.636], [1.848, 5.076, 11.197], [7.987, 1.631, 8.467], [7.657, 6.452, 5.701], [0.04, 3.918, 9.108], [5.44, 9.821, 7.598], [5.764, 9.775, 5.991], [8.961, 4.293, 8.748], [3.741, 0.554, 12.409], [8.455, 10.225, 13.649], [1.055, 1.678, 8.709], [3.611, 1.467, 6.072], [2.461, 5.691, 5.559], [0.62, 6.195, 16.501], [8.666, 0.412, 7.67], [9.908, 5.832, 12.568], [1.766, 6.825, 7.806], [1.082, 0.112, 9.177], [6.324, 6.992, 7.745], [8.011, 4.376, 10.017], [6.676, 1.938, 12.943], [6.371, 1.542, 8.54], [6.106, 6.777, 6.139], [10.102, 4.389, 13.232], [8.414, 3.063, 7.818], [5.112, 5.533, 5.736], [2.119, 0.257, 10.451], [1.471, 6.856, 6.197], [6.508, 7.66, 10.337], [10.206, 10.11, 9.878], [4.819, 0.511, 5.396], [5.34, 2.514, 13.617], [8.879, 8.308, 7.076], [7.547, 3.133, 12.292], [3.632, 4.993, 7.783], [3.628, 3.132, 5.75], [0.36, 5.721, 11.21], [0.025, 1.928, 11.102], [9.484, 0.688, 10.845], [9.68, 10.27, 14.746], [1.202, 9.896, 6.142], [1.726, 8.403, 5.662], [7.399, 4.542, 11.489], [1.096, 9.805, 7.746], [4.09, 7.516, 8.826], [7.354, 10.024, 5.663], [8.243, 5.8, 12.175], [2.004, 3.525, 10.624], [0.798, 2.754, 9.902], [10.402, 6.494, 5.93], [4.29, 9.022, 22.782], [9.547, 9.017, 22.794], [5.436, 0.269, 23.216], [3.559, 8.977, 19.249], [4.788, 0.277, 15.665], [0.51, 2.017, 21.397], [7.692, 8.014, 17.384], [5.762, 5.521, 21.396], [5.433, 3.772, 23.211], [7.128, 7.25, 19.611], [4.286, 5.518, 22.781], [8.292, 2.017, 21.211], [8.558, 8.728, 19.11], [1.628, 0.269, 21.679], [7.068, 3.673, 19.618], [0.443, 3.378, 17.772], [2.496, 9.023, 17.582], [3.082, 5.668, 19.069], [0.513, 9.018, 21.398], [8.288, 5.52, 21.21], [1.842, 0.234, 19.472], [1.807, 3.856, 19.357], [9.897, 9.547, 17.753], [1.622, 7.268, 21.675], [5.878, 0.487, 17.474], [3.33, 2.092, 19.077], [9.58, 3.723, 19.242], [2.996, 0.274, 23.154], [3.691, 9.104, 15.96], [0.19, 7.263, 23.209], [5.794, 3.865, 18.032], [5.432, 7.269, 23.212], [1.982, 1.999, 17.54], [7.375, 0.262, 19.355], [8.251, 0.269, 23.172], [5.878, 7.093, 17.677], [4.287, 2.018, 22.783], [10.07, 5.284, 17.378], [3.035, 5.515, 21.192], [9.701, 7.189, 19.333], [1.624, 3.767, 21.676], [3.041, 9.03, 21.194], [4.452, 0.419, 19.228], [5.768, 9.022, 21.402], [8.338, 2.095, 19.146], [3.22, 3.522, 14.734], [2.993, 3.77, 23.15], [9.544, 2.014, 22.793], [0.507, 5.516, 21.393], [2.098, 7.332, 19.687], [8.247, 7.269, 23.167], [6.878, 3.769, 21.693], [0.189, 3.766, 23.211], [10.526, 7.617, 16.008], [3.04, 2.017, 21.193], [10.405, 2.839, 15.792], [2.993, 7.271, 23.144], [7.596, 0.008, 16.495], [8.636, 5.58, 19.078], [2.047, -0.023, 15.612], [9.542, 5.515, 22.792], [2.672, 7.888, 14.74], [8.246, 3.768, 23.167], [8.296, 9.026, 21.211], [1.143, 0.075, 17.533], [0.194, 0.266, 23.214], [7.335, 2.409, 17.369], [6.882, 0.27, 21.696], [5.14, 9.127, 17.752], [5.767, 2.019, 21.403], [6.877, 7.27, 21.694], [4.515, 7.156, 19.18], [3.532, 1.584, 14.541], [1.174, 5.328, 15.242], [9.898, 1.572, 17.92], [8.764, 1.584, 16.005], [6.33, 7.288, 12.707], [0.905, 8.589, 14.184], [4.971, 7.496, 15.924], [5.109, 5.797, 13.846], [4.759, 2.222, 17.492], [4.362, 3.848, 19.433], [7.694, 1.192, 14.019], [7.664, 8.855, 13.943], [7.146, 5.416, 17.678], [10.203, 7.216, 13.294], [3.455, 5.826, 15.384], [8.805, 8.822, 16.045], [4.458, 4.29, 12.897], [1.063, 3.567, 14.211], [4.566, 5.338, 17.368], [2.029, 6.109, 17.366]]}, "run_times": ["melt and quench of 2 cells with the learned potential PET-MAD, 64 runs (164 atoms): 2,049 to 6,253 s each on 4 vCPUs (AMD EPYC, Intel Xeon).", "r²SCAN relaxation in VASP, 128 runs (164 atoms): 1,185 to 4,456 s each on 16 vCPUs (AMD EPYC, Intel Xeon).", "HSE06 single point in VASP, 4 runs (164 atoms): 1,251 to 1,996 s each on 16 vCPUs (AMD EPYC, Intel Xeon)."]}